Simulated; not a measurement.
{"formula": "KMnO4", "space_group": "Pnma", "property": "orbital make-up of the electronic states", "method": {"name": "r²SCAN, with Löwdin's projections of the states", "program": "our DFT code", "known_error": "In our tests on 61 crystals, our DFT code and VASP agreed within 0.05 eV on a centre and 1 point on a share nine times in ten, but another choice of orbitals often changes a share by 10 to 60% of itself, and typically moves a centre by 0.1 eV, or by 0.3 for an early metal's d and 0.7 for a metal's p."}, "notes": ["Our DFT code projects the states on free atoms' orbitals, made orthogonal by Löwdin's method, and our own script averages over energy, so counts and shares are approximate.", "A shell's centre is the mean energy of the middle 80% of its filled states, over all its element's atoms, and its marks are the means around their 10% and 90% points. Its count includes its share of the bonds, so a formally empty shell has one too.", "What a shell has below the lowest energy that is counted, as in the 2s bands of N, O and F, is left out, so its count can be short.", "Energies are from the valence-band top, and states are counted down to −12 eV, or −17 for K 3p. A shell may have gaps between its marks, so its centre is a mean and needn't be a level. Weight in a distant band can pull a mark far out, and the centre too.", "The shares of the highest filled and the lowest empty state are means over any states that are degenerate with them. Those within 0.3 eV can differ, since a flatter band nearby can outweigh that state.", "The rest of the states lies in shells that aren't named, such as most elements' outer s, or in no orbital, as between the atoms. Most metals' empty p shells aren't projected on, so their neighbours' counts and shares take in part of that weight.", "The remaining notes are on the crystal's structure and ground state.", "The gap in r²SCAN is typically 20 to 30% too narrow, by our tests."], "caution": "The crystal's structure or ground state is in some doubt; see the notes after the results.", "structure": {"cell": {"a": 9.037, "b": 5.649, "c": 7.361}, "sites": [["K", "4c", 0.1816, 0.25, 0.1572], ["Mn", "4c", 0.0628, 0.25, 0.6923], ["O", "4c", 0.1877, 0.25, 0.5397], ["O", "4c", 0.403, 0.25, 0.8981], ["O", "8d", 0.0811, 0.0194, 0.8163]], "relaxed_in": "r²SCAN", "starting_structure": "a calculated one from the Materials Project"}, "values": {"filled_shells": {"K 3p": {"electrons_per_atom": 6.0, "centre_eV": -10.51, "lower_mark_eV": -10.6, "upper_mark_eV": -10.5}, "Mn 3d": {"electrons_per_atom": 4.7, "centre_eV": -4.13, "lower_mark_eV": -4.5, "upper_mark_eV": -3.9}, "O 2p": {"electrons_per_atom": 4.6, "centre_eV": -1.93, "lower_mark_eV": -4.2, "upper_mark_eV": -0.2}}, "shares_within_0.3_eV_of_the_valence_band_top_percent": {"O 2p": 99, "the rest": 1}, "shares_within_0.3_eV_of_the_conduction_band_bottom_percent": {"O 2p": 49, "Mn 3d": 48, "the rest": 3}, "shares_of_the_highest_filled_state_percent": {"O 2p": 99}, "shares_of_the_lowest_empty_state_percent": {"Mn 3d": 49, "O 2p": 44, "the rest": 6}}, "ground_state": {"method": "r²SCAN", "program": "our DFT code", "energy_above_hull_meV_per_atom": 25, "magnetic_order": "none"}, "notes_on_the_results": {"notes": ["The highest energy at which K 3p holds most of the states is −10.40 eV, and the next band begins 5.75 eV above that.", "The remaining notes are on the crystal's structure and ground state.", "The crystal's relaxation moved far from the starting structure."]}, "run_times": {"this_property": ["Our DFT code, r²SCAN single point with density of states (24 atoms, 60 k-points, 480-point k-mesh for the density of states): 34 s on 16 vCPUs (AMD EPYC)."]}}